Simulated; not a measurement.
{"material": "amorphous SiO₂/largely crystalline HfO₂ with an oxide layer of Sm", "family": "dipole layers between amorphous silica and largely crystalline hafnia", "design": {"dopant": "Sm", "codopant": null, "share": 50}, "added_cations_1e14_per_cm2": {"Sm": 7.26}, "method": "Learned potentials made this structure. NEP89 quenched the two films, and PET-MAD relaxed them, and then, with every mass set to 25 u, melted the middle of the stack at 5000 K, held it at 3200 K for 4.5 ps, cooled it to 1400 K in 9 ps and then to 100 K, and relaxed it. r²SCAN in our DFT code at 500 eV (PAW, Γ point, dipole correction) then relaxed it for up to 12 steps, towards 0.12 eV/Å. Atoms tagged 0 stayed where the potentials put them, and those tagged 2 moved as one body. The undoped stacks' and crystalline oxides' values were calculated beforehand in our DFT code, with the same PAW files. A threshold shift is the vacuum step of a blank, which is the same stack with a layer of HfO₂, less this stack's. The learned potential is poor for open 4f shells, so it melted Y in place of Sm, and only the DFT relaxation tells the two apart. There Sm is trivalent, with its 4f electrons held in the core, so their levels are left out of the gap.", "check_against_measurements": "This method missed its check: for six elements, differences between mean shifts were 0.32 V off, where 0.25 was allowed and predicting no change gives 0.44. That supports a large change's direction, and not its size. The other quantities are unchecked. No measured shift was compared for Sm.", "limits": "There is no silicon channel, gate metal or fixed charge, and the layer was put at the interface by hand. The potentials have no explicit long-range electrostatics. PET-MAD's energies favour large dipoles more than r²SCAN's do, so it probably exaggerates differences between layers. The slab's free faces can set its gap. The melt's height is fixed by an assumed volume for each oxide, which the added thickness mostly repeats.", "note": "This is one small glass. Its step scatters from glass to glass by 0.6 to 1.2 V, depending on the layer, so only the mean of many is a prediction. A state's shares are as our DFT code divides it among the atoms, and another division would give other shares.", "caution": "Some of these results are doubtful; see the notes after them.", "zero_of_the_shifts": "The blank only adds HfO₂ to HfO₂, which should shift nothing, yet its vacuum step lies 0.26 ± 0.05 V from that of the stack with no layer, for an unknown cause. So the zero of these shifts is unsure by about that much, and those from the blank were mostly more negative than the measured ones.", "threshold_shift_of_all_cells_V": {"mean": -0.612, "standard_error": 0.08, "cells": 127, "mean_from_the_stack_with_no_layer": -0.344}, "r2SCAN": {"vacuum_step_hafnia_less_silica_eV": -1.884, "slab_gap_eV": 3.662, "highest_filled_state_shares": {"Si": 0.02, "O": 0.95, "Hf": 0.02, "Sm": 0.01}, "lowest_empty_state_shares": {"Si": 0.0, "O": 0.39, "Hf": 0.61, "Sm": 0.0}, "threshold_shift_V": 0.279, "largest_force_left_eV_per_angstrom": 0.116, "dopants": {"Sm": {"effective_coordination_number": 5.52, "oxygen_bond_angstrom": 2.306, "share_of_its_oxygens_on_Si": 0.63, "share_of_its_oxygens_on_Hf": 0.54}}, "Si_O_Si_bridges": 37, "oxygens_on_one_Si": 22, "O_O_bonds": 0}, "structure_from_the_learned_potentials": {"cell_angstrom": [10.5, 10.5, 30.0], "elements": "Si Si O O Si O O Si O Si Si Si O O O O Si Si O O O O Si O O O O O Si O Si O O O O O Si O Si O Si O O O O O O O O O Si O Si Si Si Si O Si O O O O O Si Si O O O O O O Si O Hf O Hf O O O O O O O O O Hf O Hf Hf O O O O O O Hf Hf O Hf Hf O O O O O O Hf Hf O Hf Hf Hf O O Hf O Hf O O Hf O Hf O O Hf Hf O Hf O O O O O O Hf O O O O Hf O Hf O O Sm Sm Sm O O Sm O Sm O O Sm O Sm O O O O O Sm O", "tags": "01100001000110100010110101011010010101101011100000010111000111101101010122212111112121121221121211112112222111212221222222221211222111221122111111111111111111111111", "positions_angstrom": [[4.136, 7.156, 6.532], [1.42, 0.961, 15.243], [7.582, 2.673, 11.155], [8.192, 3.64, 8.85], [0.783, 10.255, 6.184], [3.46, 0.611, 9.216], [5.888, 6.121, 8.751], [4.405, 6.322, 11.933], [10.328, 5.417, 8.129], [1.398, 2.364, 6.678], [1.23, 7.497, 6.103], [10.09, 6.631, 15.561], [10.154, 8.343, 11.942], [1.045, 3.868, 6.254], [3.76, 2.553, 10.775], [9.166, 0.664, 9.049], [3.33, 0.616, 7.609], [4.938, 7.411, 9.148], [5.372, 6.153, 13.171], [4.761, 0.127, 7.07], [5.722, 0.825, 10.443], [7.982, 2.518, 16.103], [5.347, 4.935, 7.729], [3.521, 0.273, 11.981], [4.253, 4.158, 8.638], [2.28, 3.724, 20.235], [7.31, 9.97, 7.285], [1.501, 6.876, 9.974], [9.519, 6.839, 11.448], [4.71, 5.647, 6.413], [8.77, 3.458, 10.32], [0.608, 2.029, 8.059], [0.932, 1.259, 5.549], [0.909, 0.423, 10.43], [3.703, 7.352, 8.091], [2.258, 4.536, 10.512], [5.804, 9.42, 7.353], [4.776, 4.888, 11.125], [6.584, 3.254, 15.579], [8.168, 1.87, 6.904], [0.062, 1.388, 9.492], [9.794, 10.191, 6.78], [0.874, 3.82, 17.306], [7.64, 0.151, 12.138], [2.814, 6.44, 12.253], [0.265, 6.257, 5.66], [1.03, 7.616, 7.733], [5.348, 8.243, 6.285], [2.071, 10.156, 7.202], [5.714, 8.797, 8.857], [7.937, 3.423, 7.277], [10.17, 2.693, 10.392], [8.584, 0.428, 7.527], [4.116, 0.985, 10.631], [3.747, 4.008, 10.176], [1.675, 5.871, 11.229], [6.418, 3.913, 7.1], [10.377, 4.962, 6.567], [2.784, 7.264, 5.675], [4.638, 7.422, 10.742], [0.251, 5.819, 11.94], [8.698, 4.864, 11.033], [6.154, 4.339, 16.717], [0.256, 6.779, 8.898], [6.737, 1.328, 11.628], [8.087, 6.823, 12.235], [2.973, 2.084, 6.979], [9.474, 7.132, 9.803], [0.846, 8.879, 5.333], [7.105, 4.168, 14.326], [8.918, 4.305, 6.322], [7.993, 1.387, 17.288], [3.512, 0.417, 24.603], [10.132, 7.414, 23.139], [5.998, 2.165, 22.839], [8.507, 5.508, 20.578], [5.996, 5.664, 22.847], [4.279, 7.448, 20.869], [9.957, 3.984, 21.031], [10.394, 2.198, 19.266], [0.087, 1.81, 15.035], [4.418, 9.215, 18.882], [0.747, 9.163, 22.847], [10.04, 0.333, 20.943], [0.744, 5.666, 22.853], [0.235, 7.391, 18.935], [5.747, 2.063, 12.692], [2.219, 2.166, 24.231], [6.32, 9.397, 15.743], [8.76, 3.914, 24.608], [8.721, 2.17, 22.644], [9.615, 7.42, 20.876], [9.688, 9.194, 18.832], [3.474, 2.172, 22.647], [7.612, 2.205, 18.659], [10.132, 3.915, 23.136], [3.526, 2.192, 20.518], [6.951, 6.081, 19.5], [0.636, 4.127, 19.149], [8.743, 2.181, 20.508], [5.997, 9.164, 22.844], [1.575, 8.843, 19.48], [9.661, 5.577, 18.926], [3.472, 9.163, 22.651], [3.51, 3.914, 24.606], [8.718, 5.664, 22.651], [2.218, 5.664, 24.236], [3.243, 9.336, 20.45], [6.054, 7.74, 16.99], [8.616, 9.327, 20.571], [2.218, 9.163, 24.235], [0.575, 0.326, 18.806], [8.76, 0.417, 24.598], [8.759, 7.415, 24.609], [7.467, 9.163, 24.232], [1.631, 6.078, 19.608], [10.135, 0.415, 23.131], [6.319, 3.913, 24.657], [3.469, 5.664, 22.649], [7.469, 2.166, 24.228], [3.509, 7.414, 24.604], [4.885, 0.415, 23.133], [6.322, 0.417, 24.657], [1.069, 3.913, 24.663], [3.369, 5.542, 20.483], [7.467, 5.663, 24.234], [8.744, 5.785, 15.994], [4.407, 1.198, 13.937], [1.072, 0.416, 24.657], [1.069, 7.417, 24.667], [6.319, 7.415, 24.66], [0.167, 7.475, 16.913], [7.529, 0.563, 20.734], [4.558, 0.381, 21.059], [4.881, 3.914, 23.132], [8.721, 9.161, 22.649], [4.674, 3.985, 21.014], [0.57, 5.546, 14.953], [0.747, 2.166, 22.844], [4.882, 7.412, 23.133], [4.754, 2.191, 19.004], [5.581, 7.463, 18.925], [7.473, 3.776, 20.623], [6.919, 8.754, 19.722], [5.999, 4.014, 18.953], [8.255, 8.872, 13.155], [10.098, 3.777, 15.655], [2.271, 0.722, 19.907], [5.45, 2.188, 15.323], [1.364, 9.706, 12.081], [9.406, 0.692, 17.427], [10.03, 9.582, 15.936], [2.718, 1.754, 14.76], [9.67, 7.886, 14.637], [6.679, 6.168, 15.426], [6.765, 0.311, 17.23], [6.91, 4.748, 12.246], [1.137, 10.127, 14.27], [8.101, 10.07, 15.111], [6.706, 8.015, 14.413], [1.365, 0.301, 16.82], [4.439, 5.716, 18.836], [5.95, 0.35, 19.275], [4.766, 10.004, 14.743]]}, "structure_after_r2SCAN": {"cell_angstrom": [10.5, 10.5, 30.0], "elements": "Si Si O O Si O O Si O Si Si Si O O O O Si Si O O O O Si O O O O O Si O Si O O O O O Si O Si O Si O O O O O O O O O Si O Si Si Si Si O Si O O O O O Si Si O O O O O O Si O Hf O Hf O O O O O O O O O Hf O Hf Hf O O O O O O Hf Hf O Hf Hf O O O O O O Hf Hf O Hf Hf Hf O O Hf O Hf O O Hf O Hf O O Hf Hf O Hf O O O O O O Hf O O O O Hf O Hf O O Sm Sm Sm O O Sm O Sm O O Sm O Sm O O O O O Sm O", "tags": "01100001000110100010110101011010010101101011100000010111000111101101010122212111112121121221121211112112222111212221222222221211222111221122111111111111111111111111", "positions_angstrom": [[4.136, 7.156, 6.532], [1.455, 1.296, 15.351], [7.586, 2.826, 11.127], [8.192, 3.64, 8.85], [0.783, 10.255, 6.184], [3.46, 0.611, 9.216], [5.888, 6.121, 8.751], [4.35, 6.4, 11.938], [10.328, 5.417, 8.129], [1.398, 2.364, 6.678], [1.23, 7.497, 6.103], [9.99, 7.047, 15.729], [10.137, 8.34, 11.948], [1.045, 3.868, 6.254], [3.745, 2.6, 10.77], [9.166, 0.664, 9.049], [3.33, 0.616, 7.609], [4.938, 7.411, 9.148], [5.312, 6.316, 13.182], [4.761, 0.127, 7.07], [5.737, 0.932, 10.439], [7.865, 2.884, 16.251], [5.347, 4.935, 7.729], [3.574, 0.378, 12.01], [4.253, 4.158, 8.638], [2.08, 4.255, 20.42], [7.31, 9.97, 7.285], [1.492, 6.878, 9.975], [9.488, 6.824, 11.449], [4.71, 5.647, 6.413], [8.808, 3.556, 10.303], [0.608, 2.029, 8.059], [0.932, 1.259, 5.549], [0.92, 0.47, 10.441], [3.703, 7.352, 8.091], [2.234, 4.566, 10.529], [5.804, 9.42, 7.353], [4.714, 4.959, 11.147], [6.468, 3.533, 15.649], [8.168, 1.87, 6.904], [0.05, 1.412, 9.496], [9.794, 10.191, 6.78], [0.705, 4.25, 17.521], [7.763, 0.374, 12.056], [2.769, 6.506, 12.264], [0.265, 6.257, 5.66], [1.03, 7.616, 7.733], [5.348, 8.243, 6.285], [2.071, 10.156, 7.202], [5.714, 8.797, 8.857], [7.937, 3.423, 7.277], [10.173, 2.734, 10.383], [8.584, 0.428, 7.527], [4.124, 1.041, 10.615], [3.722, 4.055, 10.175], [1.646, 5.899, 11.245], [6.418, 3.913, 7.1], [10.377, 4.962, 6.567], [2.784, 7.264, 5.675], [4.597, 7.471, 10.729], [0.249, 5.851, 11.996], [8.761, 4.982, 10.987], [5.917, 4.599, 16.746], [0.256, 6.779, 8.898], [6.757, 1.482, 11.598], [8.068, 6.858, 12.279], [2.973, 2.084, 6.979], [9.478, 7.162, 9.799], [0.846, 8.879, 5.333], [7.073, 4.427, 14.43], [8.918, 4.305, 6.322], [7.89, 1.801, 17.462], [3.269, 0.945, 24.801], [9.889, 7.943, 23.337], [5.755, 2.694, 23.037], [8.301, 6.02, 20.764], [5.753, 6.193, 23.044], [4.07, 7.966, 21.09], [9.755, 4.504, 21.231], [10.227, 2.682, 19.492], [0.064, 2.063, 15.149], [4.19, 9.675, 19.055], [0.504, 9.692, 23.045], [9.83, 0.848, 21.176], [0.502, 6.194, 23.05], [0.027, 7.902, 19.118], [5.79, 2.214, 12.688], [1.976, 2.694, 24.429], [6.218, 9.795, 15.789], [8.518, 4.442, 24.806], [8.479, 2.699, 22.842], [9.412, 7.934, 21.071], [9.496, 9.724, 19.016], [3.232, 2.7, 22.845], [7.455, 2.617, 18.808], [9.889, 4.443, 23.334], [3.304, 2.713, 20.714], [6.752, 6.602, 19.69], [0.431, 4.633, 19.346], [8.565, 2.669, 20.696], [5.754, 9.692, 23.042], [1.377, 9.367, 19.646], [9.455, 6.084, 19.113], [3.23, 9.691, 22.848], [3.267, 4.443, 24.804], [8.476, 6.192, 22.849], [1.975, 6.192, 24.434], [3.044, 9.839, 20.638], [5.941, 8.198, 17.12], [8.426, 9.84, 20.761], [1.975, 9.692, 24.432], [0.448, 0.82, 18.931], [8.518, 0.946, 24.796], [8.516, 7.943, 24.807], [7.224, 9.692, 24.43], [1.432, 6.599, 19.78], [9.892, 0.944, 23.329], [6.077, 4.442, 24.855], [3.226, 6.192, 22.847], [7.226, 2.694, 24.426], [3.266, 7.942, 24.802], [4.642, 0.944, 23.331], [6.079, 0.945, 24.855], [0.826, 4.442, 24.861], [3.176, 6.078, 20.661], [7.224, 6.192, 24.432], [8.622, 6.206, 16.088], [4.33, 1.454, 13.905], [0.829, 0.944, 24.855], [0.826, 7.945, 24.865], [6.076, 7.944, 24.858], [-0.028, 7.924, 17.095], [7.334, 1.069, 20.932], [4.338, 0.895, 21.254], [4.638, 4.443, 23.33], [8.478, 9.689, 22.847], [4.462, 4.512, 21.204], [0.528, 5.985, 15.174], [0.504, 2.695, 23.042], [4.639, 7.941, 23.331], [4.479, 2.705, 19.168], [5.41, 7.981, 19.047], [7.299, 4.268, 20.757], [6.731, 9.238, 19.92], [5.795, 4.515, 19.052], [8.167, 9.018, 13.122], [10.005, 4.124, 15.747], [2.081, 1.232, 20.093], [5.424, 2.405, 15.294], [1.358, 9.755, 12.184], [9.36, 1.233, 17.555], [9.917, 10.078, 15.982], [2.701, 2.129, 14.79], [9.626, 8.255, 14.723], [6.484, 6.493, 15.462], [6.742, 0.655, 17.339], [6.886, 4.811, 12.272], [1.21, 10.433, 14.406], [7.95, 10.442, 15.074], [6.492, 8.388, 14.448], [1.37, 0.752, 16.975], [4.226, 6.27, 18.997], [5.75, 0.853, 19.391], [4.602, 10.323, 14.828]]}, "notes_on_the_results": {"known_limit": "Where our DFT code holds a lanthanide's 4f shell in the core, it uses pslibrary's PAW files with an added f projector. That projector was set by agreement with VASP, so a repeat in VASP isn't wholly independent. "}, "run_times": ["melt and quench of 2 cells with the learned potential PET-MAD, 64 runs (164 atoms): 2,172 to 5,386 s each on 4 vCPUs (AMD EPYC, Intel Xeon).", "r²SCAN relaxation in our DFT code, 128 runs (164 atoms): 154 to 1,190 s each on 16 vCPUs (AMD EPYC, Intel Xeon).", "HSE06 single point in our DFT code, 4 runs (164 atoms): 457 to 624 s each on 16 vCPUs (AMD EPYC)."]}